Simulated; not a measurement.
{"formula": "SrLaFeSnO6", "space_group": "Pc", "property": "altermagnetism and spin splitting", "method": {"name": "r²SCAN+U (U = 2.5 eV on Fe)", "program": "dft", "known_error": "Its classing of a given order agreed with a second analysis for all 137 antiferromagnets in our tests, so it is as sure as the calculated order and structure."}, "notes": ["The values leave out spin–orbit coupling.", "The remaining notes are on the crystal's structure and ground state.", "In our tests on oxides, the gap in r²SCAN with a U missed measured ones by 0.5 eV on average, and was about as often too wide as too narrow.", "r²SCAN+U can choose the wrong magnetic order, or give one to a crystal that really has none."], "values": {"is_altermagnet": false, "largest_spin_moment_within_a_sphere_μB": 4.01, "best_other_order_less_best_altermagnet_meV_per_magnetic_atom": -1.0}, "structure": {"cell": {"a": 5.644, "b": 5.68, "c": 9.771, "beta": 125.16}, "sites": [["Sr", "2a", 0, 0.2231, 0], ["La", "2a", 0.4846, 0.2874, 0.4993], ["Fe", "2a", 0.2445, 0.2481, 0.7504], ["Sn", "2a", 0.7441, 0.2466, 0.2498], ["O", "2a", 0.0064, 0.4708, 0.7877], ["O", "2a", 0.0783, 0.0371, 0.292], ["O", "2a", 0.4264, 0.4731, 0.2117], ["O", "2a", 0.4906, 0.0421, 0.7078], ["O", "2a", 0.5586, 0.2707, 0.9974], ["O", "2a", 0.9128, 0.236, 0.5016]], "relaxed_in": "r²SCAN+U (U = 2.5 eV on Fe)", "starting_structure": "a calculated one from the Materials Project"}, "ground_state": {"method": "r²SCAN+U", "program": "dft", "energy_above_hull_meV_per_atom": 24, "magnetic_order": "antiferromagnetic"}, "notes_on_the_results": {"notes": ["In the calculated order, spins are opposed in 2/3 of the Fe–Fe pairs at 5.66 Å and in all at 7.99 Å. The real crystal's pattern can be another.", "It isn't an altermagnet, since a translation takes one spin's atoms to the other's, which makes the two spins' bands the same at every k-point. Of the orders that were searched, the best altermagnet lies 1 meV per Fe higher. That compares the best order of each sort on the structure and k-points of the search's rougher runs, and so leaves out what each gains by relaxing. The two oppose about the same shares of the near pairs of spins, so a list of orders by those shares may show them as one."]}}